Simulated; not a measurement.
{"formula": "Sc5In2Si", "space_group": "I4/mcm", "property": "plasma frequency and Fermi velocity", "method": {"name": "r²SCAN", "program": "The DFT code and BoltzTraP2 26.3.1", "known_error": "In our tests on 28 metals, its plasma frequencies missed the measured ones by 13% in the median and were mostly too high, most of all in the magnets Fe and FeSn, at 1.7 and 2.6 times the measured."}, "notes": ["BoltzTraP2 interpolated the bands from 997 irreducible k-points. The sums over the Fermi surface are at 300 K, without spin–orbit coupling. The plasma frequency is Drude's, unscreened. All electrons are taken to have one mean free path λ, which isn't calculated. Correlations that make electrons heavier are left out.", "These are the figures of the magnetic order that is given, and can change much with that order."], "caution": "The crystal's structure or ground state is in some doubt; see the notes after the results.", "structure": {"cell": {"a": 11.277, "c": 5.476}, "sites": [["Sc", "4b", 0, 0.5, 0.25], ["Sc", "16k", 0.0765, 0.2089, 0], ["In", "8h", 0.1639, 0.6639, 0], ["Si", "4a", 0, 0, 0.25]], "relaxed_in": "r²SCAN", "starting_structure": "a calculated one, made by putting other elements into a structure from the Materials Project or the Crystallography Open Database and relaxing it with the learned potential PET-OMat"}, "values": {"plasma_frequency_eV": 2.26, "rms_fermi_velocity_1e5_m_per_s": 2.28, "resistivity_times_mean_free_path_1e-16_ohm_m2": 23.9, "lowest_plasma_frequency_eV": 1.81, "highest_plasma_frequency_eV": 2.97, "resistivity_times_mean_free_path_along_best_axis_1e-16_ohm_m2": 14.9, "resistivity_times_mean_free_path_along_worst_axis_1e-16_ohm_m2": 34.3, "spin_polarisation_of_current_percent": 5}, "ground_state": {"method": "r²SCAN", "program": "dft", "energy_above_hull_meV_per_atom": 29, "magnetic_order": "ferromagnetic", "kind_of_order_is_decided_in_this_method": false}, "notes_on_the_results": {"notes": ["The plasma frequency is 1.81 eV in the ab plane and 2.97 along c, with a root mean square of 2.26.", "The resistivity times λ is 34.3 × 10⁻¹⁶ Ω m² in the ab plane and 14.9 along c, with a harmonic mean of 23.9.", "The mean plasma frequency is 1.64 eV for the majority spin and 1.56 eV for the minority spin, which add in squares. In these sums the two spins have 0.46 and 0.36 states per eV and atom, with root-mean-square velocities of 2.21 and 2.36 × 10⁵ m/s. With one relaxation time, the current's spin polarisation is 5%, in favour of the majority spin.", "The remaining notes are on the crystal's structure and ground state.", "The magnetic order is undecided, since the lowest states are too close to rank with confidence. DFT often gives a metal weak moments that the real one lacks, so this one's may not be real."]}, "run_times": {"this_property": ["r²SCAN single point with band energies, 10 runs (16 atoms, 320 k-points, spin-polarised): from 35 s (bands at 31 k-points) to 85 s (bands at 320 k-points) on 16 vCPUs (AMD EPYC), summing to 11 min.", "BoltzTraP2, band interpolation and Boltzmann transport, 5 runs (16 atoms): from 5 s (22 bands, 31 irreducible k-points) to 17 s (23 bands, 997 irreducible k-points) on 4 vCPUs (AMD EPYC), summing to 37 s.", "Together these used 3.0 vCPU-hours."]}}